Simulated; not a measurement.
{"film": "amorphous In–Zn oxide (In:Zn = 1:5)", "defect": "one added H", "method": "Plane-wave PAW DFT in VASP 6.6.1, with the potentials In_d, Ga_d_GW, Zn, O and H, at 450 eV, in a periodic amorphous cell of about 72 metal atoms, made self-consistent at the one k-point (¼, ¼, ¼). Each run begins with a rough one in PBEsol, which in a charged cell gives a BRMIX warning, as it starts from neutral atoms. Every run is a single point at a structure that r²SCAN relaxed in our DFT code, in a cell that a learned potential had quenched. A defect's structure is a minimum from a search about one site. It needn't be the lowest there, nor its charge the stable one. The cell has one defect for about 100 O, and a uniform background cancels any charge. Its O are matched to the perfect film's by the least movement, which also names any vacant site, and a distance from the defect is from the nearest of that site and its H. r²SCAN and LAK are meta-GGAs, and HSE06 is a screened hybrid. A quadrupole coupling, as NMR sees it, is C_Q = eQV_zz/h, where V_zz is the largest principal value in size of the electric field gradient at the nucleus, with the atoms at rest and no spin. η is that tensor's asymmetry, from 0 to 1, and near 1 the sign of C_Q means little. Q is 2.85783 for ²H, −25.58 for ¹⁷O, 772 for ¹¹⁵In, 107 for ⁷¹Ga and 122 for ⁶⁷Zn, in mb (Pyykkö, Mol. Phys. 116, 1328, 2018), the last good to 8%. The cores are frozen, so their polarisation is left out. The atoms described are any H, any hydroxyl's O, the nearest metal to any H on metal and, where electrons are trapped, the nearby metal or pair of metals whose spheres gain most s electrons in r²SCAN. Beside an H, those must also match the metals that hold the electrons in our DFT code. If that leaves no O or no metal, the most changed one is added, which is that within 4 Å whose 1s level the defect moves most, up or down. In, Ga and Zn count as bonded to O within 2.65, 2.35 and 2.5 Å, and to H within 2.45, 2.2 and 2.25, and H to O within 1.3.", "film's_making": "The film is modelled by 6 cubic, periodic and stoichiometric cells of 150 atoms, with no surface and no hydrogen of their own. A learned potential cooled each from a melt, at 30 K/ps from 1,900 to 700 K, at no pressure. Most compositions were cooled more slowly, but those like this one then tend to crystallise. 2 more of this film's cells were dropped for beginning to crystallise. r²SCAN relaxed the cells to zero pressure, though a cube keeps a shear stress of about 1 GPa, and aged them: it put a vacancy (neutral, and +2) or a proton at each O, or a hydride beside each metal atom, relaxed, undid that and relaxed again, and kept any form that was over 0.04 eV lower with no O–O or metal–metal bond. A wider search can still find lower ones. A sputtered or ALD film isn't made so, and its structure may differ.", "known_errors": "Against PySCF's r²SCAN with all electrons in 11 small molecules, the gradients at In, Ga and Zn were on average 10 to 12% too small with the usual potentials, and 2 to 4% with semicore ones, which free the next s and p shells. With either they were about 4% too small at O, and 3% too large at H. In four cells of amorphous InGaZnO₄, semicore potentials raised In's by 10%, Ga's by 9% and Zn's by 4%. No value here is corrected for that. In five defects' cells with the usual potentials, a cutoff of 600 eV or four k-points moved an element's in r²SCAN by under 1% on average. No larger cell was tried, and no second code has repeated a film.", "lab_check": "Against seven measured couplings of Zn, Ga and O in crystalline oxides and hydroxides, r²SCAN's median miss was 20%, which misses our bar of 15%, LAK's 20% and HSE06's 18%. r²SCAN's were 20 to 26% too small at three Ga, 43% at the one Zn, and up to 17% too large at three O. With semicore potentials, which we tried afterwards, its median miss was 18%. We found none at In or H, or in a film.", "series": "Quadrupole couplings: added H atoms in amorphous In–Zn oxide (In:Zn = 1:5)", "cell": {"name": "cell 3, site 145", "atoms_with_no_defect": "In12 Zn60 O78", "side_Å": 12.24, "film's_density_g/cm³": 5.92}, "charge": "−1", "hydrogen_is": "H on metal", "atoms_within_4_Å_of_the_defect_or_described_below,_by_their_numbers_in_this_cell,_xyz_in_Å": "H 150: 0.00 0.00 0.00; Zn 53: -1.38 0.85 -0.17; Zn 50: 1.24 1.04 -0.38; O 135: 2.52 -0.48 -0.07; O 145: -2.31 0.01 -1.67; Zn 70: 1.84 -1.76 1.33; O 75: -0.82 2.70 -0.67; O 122: 1.95 1.89 1.30; O 125: -2.59 1.07 1.30; O 108: 1.20 -0.80 2.88; Zn 52: 1.01 1.20 2.83; O 104: 0.57 -3.11 0.70; Zn 66: 0.24 -3.03 -1.15; O 144: 1.12 -2.01 -2.47; O 131: 1.96 2.27 -1.75; Zn 36: 2.78 -1.13 -1.86; Zn 34: -1.30 -3.16 1.22; Zn 68: -2.84 -1.86 -1.36; O 111: -2.93 -2.16 0.70; Zn 67: -0.64 -1.13 3.57; Zn 17: 3.65 0.90 0.75; O 120: -0.79 0.98 3.69", "about_this_form": ["This form came from a search for H on metal, which usually isn't the lowest at this charge: in r²SCAN a hydroxyl beside a metal–metal bond is often lower.", "The film doesn't go back once this defect is undone, so its changes include a lasting rearrangement."], "nuclei": [{"nucleus": "²H of atom 150", "is": "an H on metal", "neighbours_(and_how_many_O_each_metal_has)": "Zn at 1.63 Å (3 O), Zn at 1.67 Å (3 O); nearest O at 2.57 and 2.85 Å", "C_Q_MHz": {"r²SCAN": 0.05, "LAK": 0.052, "HSE06": 0.051}, "η": {"r²SCAN": 0.94, "LAK": 0.93, "HSE06": 0.95}}, {"nucleus": "¹⁷O of atom 120", "is": "the most changed O within 4 Å", "neighbours_(and_how_many_O_each_metal_has)": "Zn at 2.00 Å (5 O), Zn at 2.01 Å (4 O), Zn at 2.11 Å (5 O), Zn at 2.12 Å (4 O), In at 2.24 Å (6 O)", "from_the_defect_Å": 3.9, "in_the_perfect_film": "Zn at 2.00 Å (5 O), Zn at 2.02 Å (5 O), Zn at 2.06 Å (4 O), Zn at 2.17 Å (5 O), In at 2.17 Å (6 O)", "moved_from_there_Å": 0.12, "in_the_perfect_film_in_r²SCAN": {"C_Q_MHz": -2.11, "η": 0.92}, "C_Q_MHz": {"r²SCAN": -2.27, "LAK": -2.19, "HSE06": -2.3}, "η": {"r²SCAN": 0.94, "LAK": 0.92, "HSE06": 0.9}}, {"nucleus": "⁶⁷Zn of atom 53", "is": "the nearest metal to an H on metal", "neighbours": "O at 1.92, 1.95 and 2.00 Å; H at 1.63 Å; nearest metal Zn at 2.64 Å", "from_the_defect_Å": 1.63, "in_the_perfect_film": "O at 1.91, 2.02, 2.05 and 2.08 Å; nearest metal Zn at 2.70 Å", "moved_from_there_Å": 0.64, "in_the_perfect_film_in_r²SCAN": {"C_Q_MHz": 14.7, "η": 0.9}, "C_Q_MHz": {"r²SCAN": 12.9, "LAK": 13.0, "HSE06": 13.2}, "η": {"r²SCAN": 0.78, "LAK": 0.78, "HSE06": 0.85}}], "other_atoms_within_4_Å": {"columns": "the atom (and its neighbours), its distance from the defect in Å, C_Q in MHz in the perfect film in r²SCAN, the same here in r²SCAN, LAK and HSE06, and η here in r²SCAN", "rows": ["Zn 50 (3 O and 1 H, was 4 O) 1.67 17.1 -14.7 -15.1 -15.4 0.64", "O 135 (Zn4) 2.57 1.16 2.21 2.13 2.26 0.33", "O 145 (InZn3) 2.85 -2.43 -2.14 -2.05 -2.23 0.85", "Zn 70 (4 O) 2.87 20.3 8.4 8.6 8.7 0.57", "O 75 (InZn3, was InZn4) 2.90 -3.96 1.73 1.59 1.85 0.66", "O 122 (Zn4) 3.01 1.44 1.52 1.43 1.59 0.86", "O 125 (Zn4) 3.09 2.67 2.82 2.68 2.91 0.33", "O 108 (Zn4) 3.22 -3.12 -1.22 -1.17 -1.30 0.90", "Zn 52 (4 O, was 5 O) 3.23 -22.5 -19.9 -20.3 -20.8 0.33", "O 104 (Zn4) 3.23 3.43 -2.36 -2.24 -2.43 0.71", "Zn 66 (4 O) 3.25 21.5 27.1 27.6 27.8 0.75", "O 144 (Zn4) 3.38 -1.25 1.51 1.35 1.54 0.76", "O 131 (Zn4) 3.47 1.75 -1.49 -1.45 -1.52 0.86", "Zn 36 (4 O) 3.54 11.6 -11.8 -12.1 -12.2 0.94", "Zn 34 (4 O) 3.63 10.5 -13.4 -13.6 -14.0 0.93", "Zn 68 (4 O) 3.66 -15.9 16.5 17.0 16.9 0.58", "O 111 (InZn3) 3.71 2.27 2.35 2.18 2.50 0.63", "Zn 67 (5 O) 3.80 32.4 27.2 27.9 27.5 0.20", "Zn 17 (4 O) 3.83 17.3 19.7 20.2 20.2 0.10"]}, "run_times": ["r²SCAN ground state, with core levels and field gradients, in VASP, 2 runs (150 to 151 atoms): 382 to 383 s each on 16 vCPUs (AMD EPYC).", "LAK ground state, with core levels and field gradients, in VASP (151 atoms): 365 s on 16 vCPUs (Intel Xeon).", "HSE06 ground state, with core levels and field gradients, in VASP (151 atoms): 1,822 s on 16 vCPUs (Intel Xeon)."]}